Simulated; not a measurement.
{"formula": "YScS2", "space_group": "R-3m", "property": "electric field gradients and quadrupole couplings", "method": {"name": "r²SCAN", "program": "dft", "known_error": "In our tests on 74 crystals, 83 quadrupole couplings of various elements lay typically 10% from the measured ones, and within 25% four times in five, though small ones can be far off."}, "notes": ["The gradients are for atoms at rest. Vzz is the tensor's principal value of largest size. A coupling is the size of eQVzz/h, for the isotope's tabulated quadrupole moment Q (Stone, IAEA, INDC(NDS)-0833, 2021)."], "caution": "Some of these results are doubtful; see the notes after them.", "values": {"sites": {"Y": {"Vzz_1e21_V_per_m2": -0.49, "asymmetry": 0.0}, "Sc": {"Vzz_1e21_V_per_m2": 0.07, "asymmetry": 0.0, "Vzz_axis": "along c", "isotope": "45Sc", "quadrupole_coupling_size_MHz": 0.389, "highest_NQR_line_MHz": 0.083}, "S": {"Vzz_1e21_V_per_m2": -0.03}}}, "structure": {"cell": {"a": 3.796, "c": 18.624}, "sites": [["Y", "3a", 0, 0, 0], ["Sc", "3b", 0, 0, 0.5], ["S", "6c", 0, 0, 0.2446]], "relaxed_in": "r²SCAN", "starting_structure": "a calculated one from the Materials Project"}, "ground_state": {"method": "r²SCAN", "program": "dft", "energy_above_hull_meV_per_atom": 21, "magnetic_order": "none"}, "notes_on_the_results": {"notes": ["At Sc, a coarser mesh of k-points changes the gradient by 10%.", "At Y and S, a coarser mesh of k-points may change the gradient by up to a quarter, or by 0.04 × 10²¹ V/m² where it is small.", "At S the asymmetry comes out as 0.00, and 33S's coupling and highest NQR line as 0.049 and 0.025 MHz. Only Vzz is given as a value, and it shows only that the gradient is near zero, since in a metal so small a one may be mostly the k-mesh's noise."]}, "run_times": {"this_property": ["r²SCAN single point with electric field gradients (4 atoms, 13,500 k-points): 11 s on 16 vCPUs (AMD EPYC).", "r²SCAN single point with electric field gradients (4 atoms, 5,324 k-points): 15 s on 4 vCPUs (AMD EPYC).", "Together these used 3.9 vCPU-minutes."]}}